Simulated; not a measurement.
{"formula": "Sc2In4O9", "space_group": "P-3c1", "property": "band gap", "method": {"name": "HSE06, without phonons or spin–orbit coupling, but for the values that name the coupling", "program": "dft"}, "values": {"band_gap_eV": 4.01, "gap_type": "indirect", "valence_top_at": "K", "conduction_bottom_at": "Γ", "least_direct_gap_eV": 4.14, "least_direct_gap_at": "Γ", "band_gap_with_spin_orbit_eV": 4.01}, "structure": {"cell": {"a": 5.441, "c": 14.524}, "sites": [["Sc", "4c", 0, 0, 0.1448], ["In", "4d", "1/3", "2/3", 0.0233], ["In", "4d", "1/3", "2/3", 0.3096], ["O", "6f", 0.2903, 0, 0.25], ["O", "12g", 0.0359, 0.3604, 0.9161]], "relaxed_in": "r²SCAN", "starting_structure": "a calculated one from the Alexandria database"}, "ground_state": {"method": "r²SCAN", "program": "dft", "energy_above_hull_meV_per_atom": 41, "band_gap_eV": 3.06, "magnetic_order": "none"}, "notes_on_the_results": {"notes": ["Spin–orbit coupling doesn't change the gap in r²SCAN on this structure, and so is taken not to change HSE06's."], "on_the_method": {"known_error": "In our tests on crystals other than halides to which it gave 4 to 6 eV, HSE06 missed 14 measured band gaps by 0.4 eV on average, nearly always too narrow, and 28 edges of absorption by as much, either way."}}, "run_times": {"this_property": ["HSE06 single point with band energies (30 atoms, 36 k-points, bands at 4 k-points): 42 s on 16 vCPUs (AMD EPYC).", "r²SCAN+SOC single point with band energies (30 atoms, 36 k-points, with a search for the band edges over many further k-points): 22 s on 16 vCPUs (AMD EPYC).", "Together these used 17 vCPU-minutes.", "Of these, the runs added for a study of the band edges with spin–orbit coupling (methods run: r²SCAN+SOC) used 5.9 vCPU-minutes.", "A calculation may also rest on runs that weren't added for it."]}}